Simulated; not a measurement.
{"formula": "Sc2FePtC", "space_group": "P4/mmm", "property": "Bader charges", "method": {"name": "r²SCAN, with Bader's analysis of the density", "program": "our DFT code", "known_error": "In our tests on over 100 crystals, our DFT code's and VASP's mean charges of an element differed by 0.01 e in the median, and by about 0.3 e at most, in perchlorates, where our DFT code's match a calculation with all the electrons."}, "notes": ["A Bader charge is not an oxidation state: in a salt it's usually smaller, and in an alloy it also counts how the atoms share the space.", "Our own script averages the atoms' charges, and gives any maximum of the density on a bond between two like atoms of a non-metal or metalloid to those atoms.", "Electrons between the atoms, as in an electride, count as an atom's unless the density has a maximum there.", "The values leave out spin–orbit coupling.", "The remaining notes are on the crystal's structure and ground state.", "r²SCAN puts the magnetic metals Cr, Fe and Co too low in energy beside many of their compounds, so one that has been made can seem unstable, most of all where that element is among its competing phases.", "r²SCAN can give a metal moments that are too large, or that the real one lacks, and can choose the wrong order."], "structure": {"cell": {"a": 4.542, "c": 3.643}, "sites": [["Sc", "2e", 0, 0.5, 0.5], ["Fe", "1a", 0, 0, 0], ["Pt", "1c", 0.5, 0.5, 0], ["C", "1b", 0, 0, 0.5]], "relaxed_in": "r²SCAN", "starting_structure": "a calculated one from the Alexandria database"}, "values": {"mean_charges_e": {"Sc": 1.69, "Fe": 0.3, "Pt": -1.85, "C": -1.83}, "mean_basin_volumes_Å3": {"Sc": 10.1, "Fe": 13.6, "Pt": 28.7, "C": 12.7}}, "ground_state": {"method": "r²SCAN", "program": "our DFT code", "energy_above_hull_meV_per_atom": 55, "magnetic_order": "antiferromagnetic"}, "run_times": {"this_property": ["Our DFT code, r²SCAN single point with Bader charges (10 atoms, 640 k-points, spin-polarised): 22 s on 16 vCPUs (AMD EPYC)."]}}